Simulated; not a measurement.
{"material": "amorphous Nb₀.₆Si₀.₄O₂.₃ on 4H-SiC", "family": "amorphous insulators on GaN and silicon carbide", "design": {"channel": "4H-SiC", "host": "Nb", "guest": "Si", "share": 0.4, "nitrogen": 0}, "what": "one periodic stack of amorphous Nb₀.₆Si₀.₄O₂.₃ and 4H-SiC(0001), with two interfaces", "formula": "Nb18C120H24O81Si132", "method": "Quenched from the melt with the learned potential PET-MAD, and partly relaxed in r²SCAN with the channel's inner planes held. The barriers use this stack's line-up, HSE06 edges for the channel, and dielectric-dependent PBE0 edges for the vibrating glass. The channel is two mirrored halves, whose backs are capped with hydrogen and face each other across a gap.", "check_against_measurements": {"summary": "Barriers for holes were compared with 18 photoemission values from three groups, mostly of simple oxides on GaN. A change of insulator within one group's values was 0.63 eV off, against 1.03 eV for predicting no change, but among the metal oxides alone it was hardly better than predicting no change. Barriers for electrons failed the same check (1.6 eV off, no better than no change), and oxynitrides, the interface's own dipole and the other properties are unchecked.", "properties": {"barrier for holes": {"bar": "missed, with an error in a change of 0.63 eV, where 0.5 was allowed and predicting no change gives 1.03", "least_change_taken_as_resolved": "0.65 eV"}}, "failed": {"barrier for electrons": "an error in a change of 1.63 eV, against a bar of 0.50 and 1.60 for predicting no change"}}, "known_limit": "Against 12 measured cases on GaN and SiC, ten of this method's conduction edges were within about 0.8 eV, as often high as low. MgO's was about 3 eV too low, and that of an oxide of Al and Ti 1.5 eV too high. So a change in the barrier for electrons between insulators was no better than predicting none.", "caveats": ["By our own rule, a cell is partly crystallised if its cations' strongest Bragg peak is over half a perfect crystal's. Glassy ones have 0.15 to 0.4 of it, and some lie between.", "The hybrid's gaps of these glasses can miss those of real films by about 2 eV either way. Silica's is 9.9 eV against a measured 8.9 (Afanas'ev and Stesmans, 2000), and MgO's barriers on GaN are 2.3 eV for holes and 0.1 for electrons, against a measured 1.2 and 2.8 (Supardan and colleagues, 2019)."], "quench_ps": 13.8, "partly_crystallised": false, "strongest_bragg_peak_of_the_cations": 0.231, "barriers_ev": {"electrons": 0.177, "holes": 2.824}, "r2scan_gap_at_one_k_point_ev": 1.935, "largest_force_left_ev_angstrom": 0.037, "structure_from_learned_potential": {"lattice_angstrom": [[9.228, 5.328, 0.0], [-9.228, 5.328, 0.0], [0.0, 0.0, 48.562]], "sites_fractional": [["Si", 0.0026, 0.5038, 0.5635], ["Si", 0.1663, 0.8325, 0.5636], ["Si", 0.9957, 0.9971, 0.5627], ["Si", 0.1691, 0.3351, 0.563], ["Si", 0.3318, 0.6669, 0.5621], ["Si", 0.3271, 0.1669, 0.5646], ["Si", 0.4999, 0.5055, 0.5632], ["Si", 0.668, 0.8343, 0.564], ["Si", 0.4975, 0.0039, 0.5685], ["Si", 0.6702, 0.3382, 0.5662], ["Si", 0.8346, 0.6628, 0.5659], ["Si", 0.8335, 0.1629, 0.5652], ["C", 0.1665, 0.6681, 0.5494], ["C", 0.3338, 0.0023, 0.5528], ["C", 0.1634, 0.1655, 0.5504], ["C", 0.3331, 0.5016, 0.5498], ["C", 0.5008, 0.8378, 0.5529], ["C", 0.4995, 0.3342, 0.5528], ["C", 0.6702, 0.6686, 0.5516], ["C", 0.8314, 0.9997, 0.5498], ["C", 0.6658, 0.167, 0.554], ["C", 0.8342, 0.4993, 0.5512], ["C", 0.9993, 0.8313, 0.5517], ["C", 0.9991, 0.3333, 0.5524], ["Si", 0.1662, 0.6668, 0.5116], ["Si", 0.334, 0.0005, 0.5131], ["Si", 0.1661, 0.1663, 0.512], ["Si", 0.3332, 0.5002, 0.5117], ["Si", 0.5005, 0.8353, 0.5131], ["Si", 0.5001, 0.3334, 0.5131], ["Si", 0.6679, 0.6673, 0.5126], ["Si", 0.8328, 1.0, 0.5119], ["Si", 0.666, 0.1662, 0.5137], ["Si", 0.8333, 0.4999, 0.5126], ["Si", 0.9995, 0.8323, 0.5126], ["Si", 0.9994, 0.333, 0.5128], ["C", 0.1667, 0.5, 0.4996], ["C", 0.3333, 0.8333, 0.4996], ["C", 0.1667, 1.0, 0.4996], ["C", 0.3333, 0.3333, 0.4996], ["C", 0.5, 0.6667, 0.4996], ["C", 0.5, 0.1667, 0.4996], ["C", 0.6667, 0.5, 0.4996], ["C", 0.8333, 0.8333, 0.4996], ["C", 0.6667, 1.0, 0.4996], ["C", 0.8333, 0.3333, 0.4996], ["C", 0.0, 0.6667, 0.4996], ["C", 0.0, 0.1667, 0.4996], ["Si", 0.1667, 0.5, 0.4606], ["Si", 0.3333, 0.8333, 0.4606], ["Si", 0.1667, 1.0, 0.4606], ["Si", 0.3333, 0.3333, 0.4606], ["Si", 0.5, 0.6667, 0.4606], ["Si", 0.5, 0.1667, 0.4606], ["Si", 0.6667, 0.5, 0.4606], ["Si", 0.8333, 0.8333, 0.4606], ["Si", 0.6667, 1.0, 0.4606], ["Si", 0.8333, 0.3333, 0.4606], ["Si", 0.0, 0.6667, 0.4606], ["Si", 0.0, 0.1667, 0.4606], ["C", 0.1667, 0.6667, 0.4476], ["C", 0.3333, 0.0, 0.4476], ["C", 0.1667, 0.1667, 0.4476], ["C", 0.3333, 0.5, 0.4476], ["C", 0.5, 0.8333, 0.4476], ["C", 0.5, 0.3333, 0.4476], ["C", 0.6667, 0.6667, 0.4476], ["C", 0.8333, 0.0, 0.4476], ["C", 0.6667, 0.1667, 0.4476], ["C", 0.8333, 0.5, 0.4476], ["C", 0.0, 0.8333, 0.4476], ["C", 0.0, 0.3333, 0.4476], ["Si", 0.1667, 0.6667, 0.4088], ["Si", 0.3333, 0.0, 0.4088], ["Si", 0.1667, 0.1667, 0.4088], ["Si", 0.3333, 0.5, 0.4088], ["Si", 0.5, 0.8333, 0.4088], ["Si", 0.5, 0.3333, 0.4088], ["Si", 0.6667, 0.6667, 0.4088], ["Si", 0.8333, 0.0, 0.4088], ["Si", 0.6667, 0.1667, 0.4088], ["Si", 0.8333, 0.5, 0.4088], ["Si", 0.0, 0.8333, 0.4088], ["Si", 0.0, 0.3333, 0.4088], ["C", 1.0, 0.5, 0.3959], ["C", 0.1667, 0.8333, 0.3959], ["C", 0.0, 0.0, 0.3959], ["C", 0.1667, 0.3333, 0.3959], ["C", 0.3333, 0.6667, 0.3959], ["C", 0.3333, 0.1667, 0.3959], ["C", 0.5, 0.5, 0.3959], ["C", 0.6667, 0.8333, 0.3959], ["C", 0.5, 1.0, 0.3959], ["C", 0.6667, 0.3333, 0.3959], ["C", 0.8333, 0.6667, 0.3959], ["C", 0.8333, 0.1667, 0.3959], ["Si", 1.0, 0.5, 0.3569], ["Si", 0.1667, 0.8333, 0.3569], ["Si", 0.0, 0.0, 0.3569], ["Si", 0.1667, 0.3333, 0.3569], ["Si", 0.3333, 0.6667, 0.3569], ["Si", 0.3333, 0.1667, 0.3569], ["Si", 0.5, 0.5, 0.3569], ["Si", 0.6667, 0.8333, 0.3569], ["Si", 0.5, 1.0, 0.3569], ["Si", 0.6667, 0.3333, 0.3569], ["Si", 0.8333, 0.6667, 0.3569], ["Si", 0.8333, 0.1667, 0.3569], ["C", 0.1667, 0.6667, 0.3439], ["C", 0.3333, 0.0, 0.3439], ["C", 0.1667, 0.1667, 0.3439], ["C", 0.3333, 0.5, 0.3439], ["C", 0.5, 0.8333, 0.3439], ["C", 0.5, 0.3333, 0.3439], ["C", 0.6667, 0.6667, 0.3439], ["C", 0.8333, 0.0, 0.3439], ["C", 0.6667, 0.1667, 0.3439], ["C", 0.8333, 0.5, 0.3439], ["C", 0.0, 0.8333, 0.3439], ["C", 0.0, 0.3333, 0.3439], ["H", 0.1667, 0.6667, 0.3219], ["H", 0.3333, 0.0, 0.3219], ["H", 0.1667, 0.1667, 0.3219], ["H", 0.3333, 0.5, 0.3219], ["H", 0.5, 0.8333, 0.3219], ["H", 0.5, 0.3333, 0.3219], ["H", 0.6667, 0.6667, 0.3219], ["H", 0.8333, 0.0, 0.3219], ["H", 0.6667, 0.1667, 0.3219], ["H", 0.8333, 0.5, 0.3219], ["H", 0.0, 0.8333, 0.3219], ["H", 0.0, 0.3333, 0.3219], ["Si", 0.9982, 0.4977, 0.0021], ["Si", 0.1639, 0.8306, 0.9994], ["Si", 0.0029, 0.0, 0.999], ["Si", 0.169, 0.3429, 0.999], ["Si", 0.3348, 0.671, 0.0024], ["Si", 0.3303, 0.1641, 0.9986], ["Si", 0.4972, 0.5006, 0.9976], ["Si", 0.6654, 0.8332, 0.9997], ["Si", 0.4967, 0.0078, 0.9989], ["Si", 0.6684, 0.3358, 0.0029], ["Si", 0.8376, 0.6652, 0.9996], ["Si", 0.8347, 0.1687, 1.0], ["C", 0.1648, 0.6667, 0.0137], ["C", 0.3288, 0.9989, 0.0129], ["C", 0.1674, 0.1713, 0.0113], ["C", 0.3357, 0.5031, 0.0135], ["C", 0.5021, 0.8409, 0.0126], ["C", 0.4974, 0.3329, 0.0118], ["C", 0.6674, 0.6654, 0.0114], ["C", 0.8349, 0.0008, 0.0116], ["C", 0.6671, 0.167, 0.0134], ["C", 0.8335, 0.5008, 0.0147], ["C", 0.9999, 0.8338, 0.013], ["C", 0.0002, 0.3323, 0.0136], ["Si", 0.1663, 0.667, 0.0522], ["Si", 0.3323, 0.9996, 0.0516], ["Si", 0.167, 0.1676, 0.051], ["Si", 0.3339, 0.5001, 0.0519], ["Si", 0.5007, 0.8354, 0.0516], ["Si", 0.4988, 0.3333, 0.0513], ["Si", 0.6666, 0.6661, 0.051], ["Si", 0.8338, 0.0001, 0.0513], ["Si", 0.6666, 0.1661, 0.052], ["Si", 0.8334, 0.5005, 0.0527], ["Si", 0.0, 0.8335, 0.0517], ["Si", 0.0002, 0.3329, 0.0521], ["C", 0.1667, 0.5, 0.0647], ["C", 0.3333, 0.8333, 0.0647], ["C", 0.1667, 1.0, 0.0647], ["C", 0.3333, 0.3333, 0.0647], ["C", 0.5, 0.6667, 0.0647], ["C", 0.5, 0.1667, 0.0647], ["C", 0.6667, 0.5, 0.0647], ["C", 0.8333, 0.8333, 0.0647], ["C", 0.6667, 1.0, 0.0647], ["C", 0.8333, 0.3333, 0.0647], ["C", 0.0, 0.6667, 0.0647], ["C", 0.0, 0.1667, 0.0647], ["Si", 0.1667, 0.5, 0.1037], ["Si", 0.3333, 0.8333, 0.1037], ["Si", 0.1667, 1.0, 0.1037], ["Si", 0.3333, 0.3333, 0.1037], ["Si", 0.5, 0.6667, 0.1037], ["Si", 0.5, 0.1667, 0.1037], ["Si", 0.6667, 0.5, 0.1037], ["Si", 0.8333, 0.8333, 0.1037], ["Si", 0.6667, 1.0, 0.1037], ["Si", 0.8333, 0.3333, 0.1037], ["Si", 0.0, 0.6667, 0.1037], ["Si", 0.0, 0.1667, 0.1037], ["C", 0.1667, 0.6667, 0.1167], ["C", 0.3333, 0.0, 0.1167], ["C", 0.1667, 0.1667, 0.1167], ["C", 0.3333, 0.5, 0.1167], ["C", 0.5, 0.8333, 0.1167], ["C", 0.5, 0.3333, 0.1167], ["C", 0.6667, 0.6667, 0.1167], ["C", 0.8333, 0.0, 0.1167], ["C", 0.6667, 0.1667, 0.1167], ["C", 0.8333, 0.5, 0.1167], ["C", 0.0, 0.8333, 0.1167], ["C", 0.0, 0.3333, 0.1167], ["Si", 0.1667, 0.6667, 0.1556], ["Si", 0.3333, 0.0, 0.1556], ["Si", 0.1667, 0.1667, 0.1556], ["Si", 0.3333, 0.5, 0.1556], ["Si", 0.5, 0.8333, 0.1556], ["Si", 0.5, 0.3333, 0.1556], ["Si", 0.6667, 0.6667, 0.1556], ["Si", 0.8333, 0.0, 0.1556], ["Si", 0.6667, 0.1667, 0.1556], ["Si", 0.8333, 0.5, 0.1556], ["Si", 0.0, 0.8333, 0.1556], ["Si", 0.0, 0.3333, 0.1556], ["C", 1.0, 0.5, 0.1684], ["C", 0.1667, 0.8333, 0.1684], ["C", 0.0, 0.0, 0.1684], ["C", 0.1667, 0.3333, 0.1684], ["C", 0.3333, 0.6667, 0.1684], ["C", 0.3333, 0.1667, 0.1684], ["C", 0.5, 0.5, 0.1684], ["C", 0.6667, 0.8333, 0.1684], ["C", 0.5, 1.0, 0.1684], ["C", 0.6667, 0.3333, 0.1684], ["C", 0.8333, 0.6667, 0.1684], ["C", 0.8333, 0.1667, 0.1684], ["Si", 1.0, 0.5, 0.2074], ["Si", 0.1667, 0.8333, 0.2074], ["Si", 0.0, 0.0, 0.2074], ["Si", 0.1667, 0.3333, 0.2074], ["Si", 0.3333, 0.6667, 0.2074], ["Si", 0.3333, 0.1667, 0.2074], ["Si", 0.5, 0.5, 0.2074], ["Si", 0.6667, 0.8333, 0.2074], ["Si", 0.5, 1.0, 0.2074], ["Si", 0.6667, 0.3333, 0.2074], ["Si", 0.8333, 0.6667, 0.2074], ["Si", 0.8333, 0.1667, 0.2074], ["C", 0.1667, 0.6667, 0.2204], ["C", 0.3333, 0.0, 0.2204], ["C", 0.1667, 0.1667, 0.2204], ["C", 0.3333, 0.5, 0.2204], ["C", 0.5, 0.8333, 0.2204], ["C", 0.5, 0.3333, 0.2204], ["C", 0.6667, 0.6667, 0.2204], ["C", 0.8333, 0.0, 0.2204], ["C", 0.6667, 0.1667, 0.2204], ["C", 0.8333, 0.5, 0.2204], ["C", 0.0, 0.8333, 0.2204], ["C", 0.0, 0.3333, 0.2204], ["H", 0.1667, 0.6667, 0.2424], ["H", 0.3333, 0.0, 0.2424], ["H", 0.1667, 0.1667, 0.2424], ["H", 0.3333, 0.5, 0.2424], ["H", 0.5, 0.8333, 0.2424], ["H", 0.5, 0.3333, 0.2424], ["H", 0.6667, 0.6667, 0.2424], ["H", 0.8333, 0.0, 0.2424], ["H", 0.6667, 0.1667, 0.2424], ["H", 0.8333, 0.5, 0.2424], ["H", 0.0, 0.8333, 0.2424], ["H", 0.0, 0.3333, 0.2424], ["O", 0.4913, 0.0405, 0.9661], ["O", 0.4745, 0.6831, 0.9249], ["O", 0.8231, 0.5656, 0.8553], ["Nb", 0.7068, 0.6558, 0.8598], ["Si", 0.9869, 0.0947, 0.6601], ["Si", 0.4681, 0.0329, 0.6362], ["O", 0.0645, 0.2895, 0.7681], ["O", 0.5791, 0.1932, 0.6488], ["Nb", 0.9509, 0.2593, 0.8372], ["Nb", 0.8559, 0.9524, 0.8859], ["Si", 0.176, 0.6728, 0.6086], ["O", 0.9441, 0.2075, 0.6741], ["O", 0.9855, 0.488, 0.9688], ["O", 0.8603, 0.4609, 0.9211], ["O", 0.493, 0.5292, 0.5956], ["O", 0.9135, 0.6324, 0.7999], ["O", 0.7517, 0.9302, 0.9193], ["O", 0.0272, 0.5304, 0.5972], ["O", 0.5647, 0.5096, 0.8828], ["Si", 0.9902, 0.375, 0.6662], ["Nb", 0.5111, 0.4753, 0.9215], ["O", 0.6491, 0.6393, 0.8236], ["O", 0.3692, 0.4321, 0.7635], ["Nb", 0.2333, 0.9901, 0.757], ["Nb", 0.5807, 0.0641, 0.7301], ["Nb", 0.2388, 0.0162, 0.6831], ["O", 0.8358, 0.1345, 0.5987], ["O", 0.3335, 0.6767, 0.9693], ["O", 0.3881, 0.9612, 0.6999], ["O", 0.8357, 0.1848, 0.9659], ["O", 0.9058, 0.826, 0.8699], ["O", 0.5892, 0.92, 0.7083], ["Si", 0.4524, 0.1322, 0.9417], ["Si", 0.6441, 0.7796, 0.935], ["Nb", 0.1299, 0.9813, 0.9349], ["O", 0.1883, 0.3377, 0.5962], ["O", 0.1512, 0.596, 0.9254], ["O", 0.3493, 0.6966, 0.6858], ["Si", 0.2402, 0.2514, 0.6167], ["O", 0.1743, 0.378, 0.9659], ["Nb", 0.8759, 0.6227, 0.7625], ["O", 0.8633, 0.6518, 0.9666], ["O", 0.6724, 0.8131, 0.8704], ["O", 0.1708, 0.814, 0.5973], ["O", 0.4227, 0.0118, 0.7556], ["O", 0.384, 0.4178, 0.8138], ["O", 0.8616, 0.6412, 0.7207], ["O", 0.9777, 0.417, 0.8572], ["O", 0.0717, 0.8071, 0.7592], ["O", 0.029, 0.7927, 0.919], ["O", 0.3171, 0.0266, 0.9216], ["Si", 0.2911, 0.6073, 0.6571], ["O", 0.3058, 0.9972, 0.6474], ["O", 0.0187, 0.9948, 0.9655], ["O", 0.1408, 0.7297, 0.8402], ["O", 0.1639, 0.4418, 0.6602], ["O", 0.3002, 0.1642, 0.598], ["O", 0.6947, 0.6064, 0.7662], ["O", 0.0495, 0.0436, 0.9089], ["Nb", 0.276, 0.5416, 0.9402], ["O", 0.1509, 0.8175, 0.9656], ["O", 0.8933, 0.1183, 0.8655], ["O", 0.8691, 0.4434, 0.7582], ["O", 0.7393, 0.1447, 0.7529], ["O", 0.6861, 0.8502, 0.5978], ["Nb", 0.944, 0.6246, 0.6886], ["O", 0.6435, 0.5509, 0.6383], ["O", 0.9927, 0.4356, 0.8057], ["O", 0.693, 0.6606, 0.9277], ["Si", 0.8331, 0.987, 0.6104], ["O", 0.3723, 0.3545, 0.6365], ["O", 0.7152, 0.4362, 0.6743], ["O", 0.5042, 0.3024, 0.929], ["O", 0.5024, 0.723, 0.7848], ["O", 0.8391, 0.6426, 0.5989], ["Nb", 0.9955, 0.6344, 0.9408], ["O", 0.0648, 0.0298, 0.6796], ["O", 0.4326, 0.6205, 0.6424], ["O", 0.6316, 0.218, 0.7063], ["O", 0.6877, 0.3585, 0.5995], ["O", 0.2091, 0.6814, 0.6409], ["O", 0.6143, 0.1568, 0.9244], ["O", 0.8103, 0.1721, 0.808], ["O", 0.4876, 0.0148, 0.603], ["Nb", 0.5304, 0.5805, 0.7894], ["O", 0.1141, 0.8052, 0.6909], ["O", 0.1106, 0.2644, 0.8223], ["O", 0.2296, 0.1206, 0.783], ["O", 0.2198, 0.0571, 0.7245], ["Nb", 0.9012, 0.2986, 0.7767], ["O", 0.9725, 0.9866, 0.596], ["O", 0.6805, 0.3394, 0.9689], ["Nb", 0.7871, 0.4994, 0.63], ["Nb", 0.9789, 0.5772, 0.8342], ["O", 0.1052, 0.1661, 0.6362], ["O", 0.4803, 0.497, 0.9643], ["Nb", 0.7738, 0.2895, 0.9428], ["O", 0.8412, 0.9772, 0.6435], ["O", 0.503, 0.9222, 0.6539], ["O", 0.4092, 0.2132, 0.6844], ["O", 0.3131, 0.4135, 0.9169], ["O", 0.8931, 0.3938, 0.6428], ["O", 0.9885, 0.4737, 0.6925], ["O", 0.6586, 0.8302, 0.9666], ["Nb", 0.2402, 0.3037, 0.789], ["Si", 0.5819, 0.2731, 0.6782], ["O", 0.9246, 0.6636, 0.6511], ["Si", 0.4559, 0.8694, 0.6856], ["Si", 0.4886, 0.5199, 0.6287], ["O", 0.3244, 0.1455, 0.9645], ["O", 0.3131, 0.6661, 0.5954]]}, "structure_after_r2scan": {"lattice_angstrom": [[9.228, 5.328, 0.0], [-9.228, 5.328, 0.0], [0.0, 0.0, 48.562]], "sites_fractional": [["Si", 0.0027, 0.5033, 0.5635], ["Si", 0.1673, 0.8326, 0.5636], ["Si", 0.9966, 0.9968, 0.5626], ["Si", 0.1698, 0.334, 0.5632], ["Si", 0.3322, 0.6658, 0.5621], ["Si", 0.3281, 0.1662, 0.5643], ["Si", 0.5006, 0.5044, 0.563], ["Si", 0.6683, 0.8334, 0.5641], ["Si", 0.4984, 0.0033, 0.568], ["Si", 0.6707, 0.3371, 0.5658], ["Si", 0.8349, 0.6627, 0.5654], ["Si", 0.834, 0.1622, 0.5653], ["C", 0.167, 0.6675, 0.5495], ["C", 0.3344, 0.0018, 0.5526], ["C", 0.164, 0.165, 0.5504], ["C", 0.3336, 0.5007, 0.55], ["C", 0.501, 0.8368, 0.553], ["C", 0.5001, 0.3336, 0.5527], ["C", 0.6702, 0.668, 0.5515], ["C", 0.8319, 0.9991, 0.5499], ["C", 0.6667, 0.1665, 0.5539], ["C", 0.8347, 0.499, 0.5511], ["C", 0.0002, 0.8313, 0.5517], ["C", 0.9999, 0.3329, 0.5528], ["Si", 0.1662, 0.6667, 0.5117], ["Si", 0.334, 0.0003, 0.513], ["Si", 0.166, 0.1662, 0.5121], ["Si", 0.3332, 0.5, 0.5118], ["Si", 0.5006, 0.835, 0.5131], ["Si", 0.5002, 0.3332, 0.513], ["Si", 0.668, 0.6673, 0.5126], ["Si", 0.8328, 0.9999, 0.512], ["Si", 0.6663, 0.1661, 0.5136], ["Si", 0.8334, 0.4998, 0.5125], ["Si", 0.9997, 0.8323, 0.5126], ["Si", 0.9995, 0.3329, 0.5129], ["C", 0.1667, 0.5, 0.4996], ["C", 0.3333, 0.8333, 0.4996], ["C", 0.1667, 1.0, 0.4996], ["C", 0.3333, 0.3333, 0.4996], ["C", 0.5, 0.6667, 0.4996], ["C", 0.5, 0.1667, 0.4996], ["C", 0.6667, 0.5, 0.4996], ["C", 0.8333, 0.8333, 0.4996], ["C", 0.6667, 1.0, 0.4996], ["C", 0.8333, 0.3333, 0.4996], ["C", 0.0, 0.6667, 0.4996], ["C", 0.0, 0.1667, 0.4996], ["Si", 0.1667, 0.5, 0.4606], ["Si", 0.3333, 0.8333, 0.4606], ["Si", 0.1667, 1.0, 0.4606], ["Si", 0.3333, 0.3333, 0.4606], ["Si", 0.5, 0.6667, 0.4606], ["Si", 0.5, 0.1667, 0.4606], ["Si", 0.6667, 0.5, 0.4606], ["Si", 0.8333, 0.8333, 0.4606], ["Si", 0.6667, 1.0, 0.4606], ["Si", 0.8333, 0.3333, 0.4606], ["Si", 0.0, 0.6667, 0.4606], ["Si", 0.0, 0.1667, 0.4606], ["C", 0.1667, 0.6667, 0.4476], ["C", 0.3333, 0.0, 0.4476], ["C", 0.1667, 0.1667, 0.4476], ["C", 0.3333, 0.5, 0.4476], ["C", 0.5, 0.8333, 0.4476], ["C", 0.5, 0.3333, 0.4476], ["C", 0.6667, 0.6667, 0.4476], ["C", 0.8333, 0.0, 0.4476], ["C", 0.6667, 0.1667, 0.4476], ["C", 0.8333, 0.5, 0.4476], ["C", 0.0, 0.8333, 0.4476], ["C", 0.0, 0.3333, 0.4476], ["Si", 0.1667, 0.6667, 0.4088], ["Si", 0.3333, 0.0, 0.4088], ["Si", 0.1667, 0.1667, 0.4088], ["Si", 0.3333, 0.5, 0.4088], ["Si", 0.5, 0.8333, 0.4088], ["Si", 0.5, 0.3333, 0.4088], ["Si", 0.6667, 0.6667, 0.4088], ["Si", 0.8333, 0.0, 0.4088], ["Si", 0.6667, 0.1667, 0.4088], ["Si", 0.8333, 0.5, 0.4088], ["Si", 0.0, 0.8333, 0.4088], ["Si", 0.0, 0.3333, 0.4088], ["C", 1.0, 0.5, 0.3959], ["C", 0.1667, 0.8333, 0.3959], ["C", 0.0, 0.0, 0.3959], ["C", 0.1667, 0.3333, 0.3959], ["C", 0.3333, 0.6667, 0.3959], ["C", 0.3333, 0.1667, 0.3959], ["C", 0.5, 0.5, 0.3959], ["C", 0.6667, 0.8333, 0.3959], ["C", 0.5, 1.0, 0.3959], ["C", 0.6667, 0.3333, 0.3959], ["C", 0.8333, 0.6667, 0.3959], ["C", 0.8333, 0.1667, 0.3959], ["Si", 1.0, 0.5, 0.3569], ["Si", 0.1667, 0.8333, 0.3569], ["Si", 0.0, 0.0, 0.3569], ["Si", 0.1667, 0.3333, 0.3569], ["Si", 0.3333, 0.6667, 0.3569], ["Si", 0.3333, 0.1667, 0.3569], ["Si", 0.5, 0.5, 0.3569], ["Si", 0.6667, 0.8333, 0.3569], ["Si", 0.5, 1.0, 0.3569], ["Si", 0.6667, 0.3333, 0.3569], ["Si", 0.8333, 0.6667, 0.3569], ["Si", 0.8333, 0.1667, 0.3569], ["C", 0.1667, 0.6667, 0.3439], ["C", 0.3333, 0.0, 0.3439], ["C", 0.1667, 0.1667, 0.3439], ["C", 0.3333, 0.5, 0.3439], ["C", 0.5, 0.8333, 0.3439], ["C", 0.5, 0.3333, 0.3439], ["C", 0.6667, 0.6667, 0.3439], ["C", 0.8333, 0.0, 0.3439], ["C", 0.6667, 0.1667, 0.3439], ["C", 0.8333, 0.5, 0.3439], ["C", 0.0, 0.8333, 0.3439], ["C", 0.0, 0.3333, 0.3439], ["H", 0.1667, 0.6667, 0.3219], ["H", 0.3333, 0.0, 0.3219], ["H", 0.1667, 0.1667, 0.3219], ["H", 0.3333, 0.5, 0.3219], ["H", 0.5, 0.8333, 0.3219], ["H", 0.5, 0.3333, 0.3219], ["H", 0.6667, 0.6667, 0.3219], ["H", 0.8333, 0.0, 0.3219], ["H", 0.6667, 0.1667, 0.3219], ["H", 0.8333, 0.5, 0.3219], ["H", 0.0, 0.8333, 0.3219], ["H", 0.0, 0.3333, 0.3219], ["Si", 0.9967, 0.4952, 0.0023], ["Si", 0.1635, 0.8292, 0.9997], ["Si", 0.0024, 0.9985, 0.999], ["Si", 0.168, 0.3409, 0.9993], ["Si", 0.3345, 0.6692, 0.0021], ["Si", 0.3297, 0.1619, 0.999], ["Si", 0.4969, 0.4984, 0.998], ["Si", 0.6651, 0.8318, 0.9993], ["Si", 0.4961, 0.005, 0.9994], ["Si", 0.6673, 0.3335, 0.003], ["Si", 0.8367, 0.6637, 1.0], ["Si", 0.8338, 0.1667, 0.0003], ["C", 0.1645, 0.6648, 0.0135], ["C", 0.3285, 0.9971, 0.0131], ["C", 0.1669, 0.1699, 0.0113], ["C", 0.3353, 0.5017, 0.0134], ["C", 0.5018, 0.8386, 0.0124], ["C", 0.4969, 0.3312, 0.0119], ["C", 0.6668, 0.6644, 0.0113], ["C", 0.8341, 0.9988, 0.0114], ["C", 0.6665, 0.1654, 0.0135], ["C", 0.8325, 0.499, 0.0147], ["C", 0.9995, 0.8326, 0.013], ["C", 0.9995, 0.3307, 0.0137], ["Si", 0.1661, 0.6666, 0.0521], ["Si", 0.3321, 0.9991, 0.0517], ["Si", 0.1668, 0.1674, 0.0511], ["Si", 0.3338, 0.4998, 0.0518], ["Si", 0.5007, 0.835, 0.0516], ["Si", 0.4987, 0.3329, 0.0515], ["Si", 0.6666, 0.6659, 0.0511], ["Si", 0.8337, 0.9997, 0.0512], ["Si", 0.6665, 0.1658, 0.0521], ["Si", 0.8332, 0.5001, 0.0527], ["Si", 0.9999, 0.8332, 0.0517], ["Si", 0.0001, 0.3325, 0.0521], ["C", 0.1667, 0.5, 0.0647], ["C", 0.3333, 0.8333, 0.0647], ["C", 0.1667, 1.0, 0.0647], ["C", 0.3333, 0.3333, 0.0647], ["C", 0.5, 0.6667, 0.0647], ["C", 0.5, 0.1667, 0.0647], ["C", 0.6667, 0.5, 0.0647], ["C", 0.8333, 0.8333, 0.0647], ["C", 0.6667, 1.0, 0.0647], ["C", 0.8333, 0.3333, 0.0647], ["C", 0.0, 0.6667, 0.0647], ["C", 0.0, 0.1667, 0.0647], ["Si", 0.1667, 0.5, 0.1037], ["Si", 0.3333, 0.8333, 0.1037], ["Si", 0.1667, 1.0, 0.1037], ["Si", 0.3333, 0.3333, 0.1037], ["Si", 0.5, 0.6667, 0.1037], ["Si", 0.5, 0.1667, 0.1037], ["Si", 0.6667, 0.5, 0.1037], ["Si", 0.8333, 0.8333, 0.1037], ["Si", 0.6667, 1.0, 0.1037], ["Si", 0.8333, 0.3333, 0.1037], ["Si", 0.0, 0.6667, 0.1037], ["Si", 0.0, 0.1667, 0.1037], ["C", 0.1667, 0.6667, 0.1167], ["C", 0.3333, 0.0, 0.1167], ["C", 0.1667, 0.1667, 0.1167], ["C", 0.3333, 0.5, 0.1167], ["C", 0.5, 0.8333, 0.1167], ["C", 0.5, 0.3333, 0.1167], ["C", 0.6667, 0.6667, 0.1167], ["C", 0.8333, 0.0, 0.1167], ["C", 0.6667, 0.1667, 0.1167], ["C", 0.8333, 0.5, 0.1167], ["C", 0.0, 0.8333, 0.1167], ["C", 0.0, 0.3333, 0.1167], ["Si", 0.1667, 0.6667, 0.1556], ["Si", 0.3333, 0.0, 0.1556], ["Si", 0.1667, 0.1667, 0.1556], ["Si", 0.3333, 0.5, 0.1556], ["Si", 0.5, 0.8333, 0.1556], ["Si", 0.5, 0.3333, 0.1556], ["Si", 0.6667, 0.6667, 0.1556], ["Si", 0.8333, 0.0, 0.1556], ["Si", 0.6667, 0.1667, 0.1556], ["Si", 0.8333, 0.5, 0.1556], ["Si", 0.0, 0.8333, 0.1556], ["Si", 0.0, 0.3333, 0.1556], ["C", 1.0, 0.5, 0.1684], ["C", 0.1667, 0.8333, 0.1684], ["C", 0.0, 0.0, 0.1684], ["C", 0.1667, 0.3333, 0.1684], ["C", 0.3333, 0.6667, 0.1684], ["C", 0.3333, 0.1667, 0.1684], ["C", 0.5, 0.5, 0.1684], ["C", 0.6667, 0.8333, 0.1684], ["C", 0.5, 1.0, 0.1684], ["C", 0.6667, 0.3333, 0.1684], ["C", 0.8333, 0.6667, 0.1684], ["C", 0.8333, 0.1667, 0.1684], ["Si", 1.0, 0.5, 0.2074], ["Si", 0.1667, 0.8333, 0.2074], ["Si", 0.0, 0.0, 0.2074], ["Si", 0.1667, 0.3333, 0.2074], ["Si", 0.3333, 0.6667, 0.2074], ["Si", 0.3333, 0.1667, 0.2074], ["Si", 0.5, 0.5, 0.2074], ["Si", 0.6667, 0.8333, 0.2074], ["Si", 0.5, 1.0, 0.2074], ["Si", 0.6667, 0.3333, 0.2074], ["Si", 0.8333, 0.6667, 0.2074], ["Si", 0.8333, 0.1667, 0.2074], ["C", 0.1667, 0.6667, 0.2204], ["C", 0.3333, 0.0, 0.2204], ["C", 0.1667, 0.1667, 0.2204], ["C", 0.3333, 0.5, 0.2204], ["C", 0.5, 0.8333, 0.2204], ["C", 0.5, 0.3333, 0.2204], ["C", 0.6667, 0.6667, 0.2204], ["C", 0.8333, 0.0, 0.2204], ["C", 0.6667, 0.1667, 0.2204], ["C", 0.8333, 0.5, 0.2204], ["C", 0.0, 0.8333, 0.2204], ["C", 0.0, 0.3333, 0.2204], ["H", 0.1667, 0.6667, 0.2424], ["H", 0.3333, 0.0, 0.2424], ["H", 0.1667, 0.1667, 0.2424], ["H", 0.3333, 0.5, 0.2424], ["H", 0.5, 0.8333, 0.2424], ["H", 0.5, 0.3333, 0.2424], ["H", 0.6667, 0.6667, 0.2424], ["H", 0.8333, 0.0, 0.2424], ["H", 0.6667, 0.1667, 0.2424], ["H", 0.8333, 0.5, 0.2424], ["H", 0.0, 0.8333, 0.2424], ["H", 0.0, 0.3333, 0.2424], ["O", 0.489, 0.0343, 0.9664], ["O", 0.4741, 0.6761, 0.9248], ["O", 0.8157, 0.5314, 0.8522], ["Nb", 0.7045, 0.6277, 0.8596], ["Si", 0.9926, 0.0914, 0.6602], ["Si", 0.4733, 0.0325, 0.6356], ["O", 0.0952, 0.2985, 0.7622], ["O", 0.5862, 0.1917, 0.6486], ["Nb", 0.9583, 0.2202, 0.8326], ["Nb", 0.8582, 0.925, 0.8854], ["Si", 0.1764, 0.6726, 0.6086], ["O", 0.9513, 0.2061, 0.6739], ["O", 0.9799, 0.4814, 0.9688], ["O", 0.8571, 0.4599, 0.9214], ["O", 0.4967, 0.5271, 0.5956], ["O", 0.9426, 0.6131, 0.7998], ["O", 0.7474, 0.9212, 0.9169], ["O", 0.0249, 0.5317, 0.5976], ["O", 0.5669, 0.4904, 0.8835], ["Si", 0.9966, 0.3723, 0.6654], ["Nb", 0.5094, 0.4704, 0.9226], ["O", 0.6424, 0.6172, 0.8231], ["O", 0.4189, 0.4082, 0.7625], ["Nb", 0.2526, 0.9912, 0.7574], ["Nb", 0.5937, 0.0578, 0.7285], ["Nb", 0.2444, 0.0127, 0.6832], ["O", 0.836, 0.1328, 0.5989], ["O", 0.3356, 0.674, 0.9689], ["O", 0.3945, 0.956, 0.6995], ["O", 0.8335, 0.18, 0.9662], ["O", 0.9002, 0.7856, 0.8729], ["O", 0.5973, 0.9134, 0.7062], ["Si", 0.4528, 0.1273, 0.9423], ["Si", 0.6436, 0.7756, 0.9345], ["Nb", 0.1321, 0.976, 0.9358], ["O", 0.1887, 0.3345, 0.5965], ["O", 0.1472, 0.5889, 0.9257], ["O", 0.3525, 0.6918, 0.6851], ["Si", 0.2432, 0.249, 0.6165], ["O", 0.173, 0.3758, 0.966], ["Nb", 0.9011, 0.6205, 0.7631], ["O", 0.8618, 0.6497, 0.9669], ["O", 0.6742, 0.7867, 0.8693], ["O", 0.1735, 0.8145, 0.5973], ["O", 0.4412, 0.0116, 0.7548], ["O", 0.3577, 0.4616, 0.8079], ["O", 0.8806, 0.6342, 0.7215], ["O", 0.9691, 0.3674, 0.8548], ["O", 0.0902, 0.8083, 0.7607], ["O", 0.0316, 0.7881, 0.9194], ["O", 0.3181, 0.0214, 0.922], ["Si", 0.2953, 0.6047, 0.6561], ["O", 0.3119, 0.9971, 0.6474], ["O", 0.0182, 0.9915, 0.9654], ["O", 0.1361, 0.6844, 0.8462], ["O", 0.1692, 0.4384, 0.6586], ["O", 0.3029, 0.1625, 0.5978], ["O", 0.7251, 0.6064, 0.7686], ["O", 0.0459, 0.0295, 0.9086], ["Nb", 0.2734, 0.537, 0.9403], ["O", 0.1509, 0.8162, 0.9657], ["O", 0.8993, 0.0729, 0.8594], ["O", 0.8869, 0.4337, 0.7573], ["O", 0.7585, 0.1372, 0.7496], ["O", 0.6878, 0.8487, 0.598], ["Nb", 0.9492, 0.6175, 0.6878], ["O", 0.646, 0.5437, 0.6385], ["O", 0.0057, 0.4096, 0.804], ["O", 0.6935, 0.6565, 0.9276], ["Si", 0.8347, 0.9859, 0.6104], ["O", 0.3751, 0.3526, 0.6364], ["O", 0.7221, 0.4355, 0.6751], ["O", 0.5005, 0.297, 0.9298], ["O", 0.536, 0.7299, 0.7766], ["O", 0.8395, 0.6433, 0.5986], ["Nb", 0.9919, 0.6302, 0.9415], ["O", 0.0697, 0.0275, 0.6803], ["O", 0.439, 0.6198, 0.642], ["O", 0.6413, 0.2117, 0.7052], ["O", 0.6903, 0.3573, 0.5993], ["O", 0.2111, 0.6796, 0.6409], ["O", 0.6149, 0.1557, 0.9253], ["O", 0.8261, 0.1471, 0.8024], ["O", 0.4903, 0.0149, 0.6026], ["Nb", 0.5463, 0.5829, 0.7873], ["O", 0.1194, 0.8023, 0.6899], ["O", 0.1204, 0.2286, 0.8183], ["O", 0.2527, 0.1238, 0.7827], ["O", 0.2321, 0.0548, 0.7249], ["Nb", 0.9208, 0.2904, 0.773], ["O", 0.9739, 0.9861, 0.596], ["O", 0.6773, 0.3343, 0.9689], ["Nb", 0.7934, 0.5009, 0.6287], ["Nb", 0.9793, 0.5392, 0.8351], ["O", 0.1116, 0.16, 0.6365], ["O", 0.481, 0.4927, 0.9645], ["Nb", 0.7761, 0.2884, 0.9434], ["O", 0.846, 0.976, 0.6435], ["O", 0.5065, 0.9194, 0.653], ["O", 0.4171, 0.211, 0.6845], ["O", 0.3123, 0.4094, 0.917], ["O", 0.8972, 0.3919, 0.6428], ["O", 0.0007, 0.4726, 0.692], ["O", 0.6607, 0.8291, 0.9659], ["Nb", 0.2536, 0.3087, 0.7841], ["Si", 0.5893, 0.2711, 0.678], ["O", 0.9295, 0.6625, 0.6506], ["Si", 0.4603, 0.8645, 0.6845], ["Si", 0.4925, 0.5168, 0.6284], ["O", 0.3229, 0.1405, 0.9649], ["O", 0.3109, 0.662, 0.5954]]}, "definitions": "The barrier for holes is the channel's valence edge less the insulator's, and that for electrons is the insulator's conduction edge less the channel's. By our own rule, the glass's valence edge passes over one filled level for every 20 anions, which in oxides usually puts it 0.2 to 0.7 eV under the highest, and with nitrogen can put it further. Its conduction edge passes over up to as many empty levels that are spread over fewer than ten atoms.", "run_times": ["r²SCAN and HSE06 on the channel's crystal (8 atoms): 8 s on 16 vCPUs (Intel Xeon).", "melt, quench and vibrations of the glass with PET-MAD, 6 runs (99 atoms): 994 to 1,351 s each on 4 vCPUs (Intel Xeon).", "r²SCAN relaxation of the glass in the DFT code, 6 runs (99 atoms): 236 to 1,451 s each on 16 vCPUs (AMD EPYC, Intel Xeon).", "levels of the glass in the DFT code, once with HSE06 and twice with dielectric-dependent PBE0, 6 runs (99 atoms): 234 to 504 s each on 16 vCPUs (AMD EPYC, Intel Xeon).", "melt and quench of the insulator on the channel with PET-MAD, 10 runs (279 atoms): 1,383 to 2,145 s each on 16 vCPUs (AMD EPYC).", "r²SCAN relaxation of the stack in the DFT code, 10 runs (375 atoms): 219 to 672 s each on 16 vCPUs (AMD EPYC, Intel Xeon)."]}